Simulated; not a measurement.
{"formula": "OsP2", "space_group": "Pnnm", "property": "the gap in a hybrid whose share of exact exchange follows the crystal's screening", "method": {"name": "a dielectric-dependent hybrid, starting from the crystal as relaxed in r²SCAN", "program": "dft", "run_in": "DD-r²SCANH with spin–orbit coupling", "in_general": "DD-r²SCANH is r²SCAN with a share 1/ε∞ of exact exchange at every range. Elements beyond Ni bring spin–orbit coupling, except beside some lanthanides. Zero-point motion, narrowing wide gaps by up to 1 eV, is omitted. Allowing for both, over 39 solids (Riemelmoser et al., 2026, Nat. Commun. 17, 8323) its mean error was 0.1 eV for gaps under 4.5 eV and 0.4 above. HSE06 rivals it only below 2 eV. The DFT code gives the permittivity and the levels, and our own scripts find the band edges among them.", "caveats": ["This hybrid has no fitted number, but its authors chose r²SCAN as its base by agreement with measured band gaps, and this crystal may have been among those compared."]}, "notes": ["The DFT code calculated the crystal as relaxed in r²SCAN, with no atom moved, in the dielectric-dependent hybrid DD-r²SCANH, which here is r²SCAN with 6.2% exact exchange at every range."], "values": {"band_gap_by_DD-r²SCANH_in_eV": 1.16, "excess_of_the_least_direct_gap_over_the_band_gap_by_DD-r²SCANH_in_eV": 0.2, "electronic_permittivity_by_r²SCAN": 16.19}, "structure": {"cell": {"a": 5.101, "b": 5.909, "c": 2.943}, "sites": [["Os", "2a", 0, 0, 0], ["P", "4g", 0.1633, 0.3729, 0]], "relaxed_in": "r²SCAN", "starting_structure": "a measured one from the Crystallography Open Database"}, "notes_on_the_results": {"notes": ["That share is the inverse of the electronic permittivity, which by perturbation theory in r²SCAN is 16.2, the mean of the principal values 14.2, 16.3 and 18.0.", "Band gap in DD-r²SCANH, with spin–orbit coupling: 1.16 eV, indirect, from a point near k = (0, 0.35, 0.18) to a point near k = (0, 0, 0.15). The least direct gap is 1.36 eV, at Γ. Without the coupling the band gap is 1.20 eV. Here k is in the reciprocal axes of the conventional cell."]}, "run_times": {"this_calculation": ["r²SCAN DFPT permittivity and Born charges with their ground state (6 atoms, 270 k-points, further k-points of its own for the field's response): 14 s on 16 vCPUs (Intel Xeon).", "r²SCAN-based global hybrid single point (6 atoms, 250 k-points): 24 s on 16 vCPUs (Intel Xeon).", "r²SCAN-based global hybrid single point with band energies (6 atoms, 250 k-points, bands at 11 k-points): 2.0 min on 16 vCPUs (Intel Xeon).", "r²SCAN+SOC single point with band energies (6 atoms, 144 k-points, with a search for the band edges over many further k-points): 7 s on 16 vCPUs (Intel Xeon).", "r²SCAN-based global hybrid+SOC single point with band energies (6 atoms, 250 k-points, bands at 4 k-points): 4.6 min on 16 vCPUs (Intel Xeon).", "Together these used 2.0 vCPU-hours."]}}